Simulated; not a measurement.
{"formula": "Cs4Np3Si4O17", "space_group": "C2/m", "property": "band gap", "method": {"name": "HSE06, without phonons or spin–orbit coupling", "program": "dft", "known_error": "We have no test on such magnets, and in our tests on four magnetic dioxides of actinides HSE06 missed the measured gap by 0.3 eV on average."}, "notes": ["Whether the gap is direct is judged in the zone of the magnetic cell, which is twice as large as the crystal's primitive cell and folds its bands.", "Spin–orbit coupling, which is left out, splits a partly filled f shell, and may change this gap markedly.", "The remaining notes are on the crystal's structure and ground state.", "A partly filled 5f shell has several states in r²SCAN, and a calculation can end in one that is up to 0.1 eV per atom above the lowest, with another gap and another ranking of the magnetic orders.", "The ground state's moments on neptunium are the spins alone, without the orbital moments that spin–orbit coupling brings. The real moments on neptunium, and their order, may be quite different, or they may vanish.", "r²SCAN puts the filled 5f levels of neptunium too high and the empty ones too low, so the real gap may be much wider than r²SCAN's, as it was by 1.5 to 2 eV in our tests of three dioxides.", "r²SCAN can choose the wrong magnetic order, or give one to a crystal that really has none."], "caution": "The crystal's structure or ground state is in some doubt; see the notes after the results.", "structure": {"cell": {"a": 11.536, "b": 7.569, "c": 11.842, "beta": 106.7}, "sites": [["Cs", "4i", 0.3192, 0, 0.4816], ["Cs", "4i", 0.3511, 0, 0.0777], ["Np", "2a", 0, 0, 0], ["Np", "4i", 0.049, 0, 0.6854], ["Si", "8j", 0.1608, 0.2942, 0.2339], ["O", "2c", 0, 0, 0.5], ["O", "4i", 0.09, 0, 0.8778], ["O", "4i", 0.3868, 0, 0.7845], ["O", "8j", 0.0921, 0.2014, 0.3209], ["O", "8j", 0.1253, 0.2026, 0.1049], ["O", "8j", 0.1938, 0.2026, 0.7029]], "relaxed_in": "r²SCAN", "starting_structure": "a guess, made by putting other elements into another crystal's structure, and relaxing or resizing it with learned potentials"}, "values": {"band_gap_eV": 0.91, "gap_type": "direct", "least_direct_gap_eV": 0.91, "band_gap_with_spin_orbit_eV": null}, "ground_state": {"method": "r²SCAN", "program": "dft", "energy_above_hull_meV_per_atom": 14, "band_gap_eV": 0.3, "band_gap_with_spin_orbit_eV": 0.3, "magnetic_order": "antiferromagnetic"}, "notes_on_the_results": {"notes": ["HSE06 with spin–orbit coupling isn't set up here for magnets. The change that the coupling makes in r²SCAN would leave a gap of 0.91 eV, but what it does to this partly filled shell there needn't hold in HSE06.", "The remaining notes are on the crystal's structure and ground state.", "In its magnetic order, a distortion strains the crystal by up to 0.3% and shifts atoms by up to 0.04 Å, which is averaged out in the structure that is given.", "The ground state's band edges weren't searched for again with spin–orbit coupling, so its gap with that may be too wide."]}, "run_times": {"this_property": ["HSE06 single point with band energies, with its SCF unconverged (56 atoms, 6 k-points, bands at 8 k-points, spin-polarised): 5.0 min on 32 vCPUs (AMD EPYC).", "HSE06 single point with band energies, 2 runs (56 atoms, 6 k-points, bands at 8 k-points, spin-polarised): 49 to 50 min each on 32 vCPUs.", "PBEsol+U single point, 2 runs (56 atoms, 4 k-points, spin-polarised): 19 s to 5.6 min each on 16 vCPUs (AMD EPYC).", "PBEsol+U search for the lowest filling of the orbitals (56 atoms, 4 k-points, spin-polarised, light settings): 8.3 min on 16 vCPUs (Intel Xeon).", "Together these used 59 vCPU-hours."]}}